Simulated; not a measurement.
{"formula": "CeAg2Si2", "space_group": "I4/mmm", "property": "altermagnetism and spin splitting", "method": {"name": "r²SCAN", "program": "dft", "known_error": "Its classing of a given order agreed with a second analysis for all 137 antiferromagnets in our tests, so it is as sure as the calculated order and structure."}, "notes": ["These values belong to the calculated collinear order, which may well not be the real one, and another order would have others.", "In the calculated order, spins are opposed in all of the Ce–Ce pairs at 4.24 Å and in none at 6.00 Å. The real crystal's pattern can be another.", "The remaining notes are on the crystal's structure and ground state.", "r²SCAN leaves the 4f electron of trivalent Ce at the Fermi level, which can make an insulator a metal. A partly filled 4f shell has several states in r²SCAN, and a calculation can end in one that is up to 0.1 eV per atom above the lowest.", "r²SCAN can give a metal moments that are too large, or that the real one lacks, and can choose the wrong order."], "caution": "The crystal's structure or ground state is in some doubt; see the notes after the results.", "values": {"is_altermagnet": false, "largest_spin_moment_within_a_sphere_μB": 0.92}, "measured": ["Measured: ordered moment 0.93 μB (for Ce)."], "structure": {"cell": {"a": 4.239, "c": 10.719}, "sites": [["Ce", "2a", 0, 0, 0], ["Ag", "4d", 0, 0.5, 0.25], ["Si", "4e", 0, 0, 0.3915]], "relaxed_in": "r²SCAN", "starting_structure": "a measured one from the Crystallography Open Database"}, "ground_state": {"method": "r²SCAN", "program": "dft", "energy_above_hull_meV_per_atom": 0, "magnetic_order": "antiferromagnetic", "kind_of_order_is_decided_in_this_method": false}, "notes_on_the_results": {"notes": ["It isn't an altermagnet, since a translation takes one spin's atoms to the other's, which makes the two spins' bands the same at every k-point. None of the orders that were searched is one.", "The remaining notes are on the crystal's structure and ground state.", "The magnetic order is undecided, since the states that were compared may fill their orbitals differently."]}}